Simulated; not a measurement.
{"formula": "CaAgScTe3", "space_group": "P2_1/m", "property": "relaxed structure and formation energy", "method": {"name": "r²SCAN+rVV10", "program": "dft", "known_error": "On compounds with a large volume per atom in our tests, it missed measured formation enthalpies by 0.06 eV per atom and volumes by 1.7% on average. Its competing phases and elements may have used any of our builds. Put on one zero, their energies agreed within 0.13 meV per atom in nine of ten, but about one magnetic run in fifty ended in another state."}, "notes": ["A learned potential took the relaxation's first steps, and DFT finished it. No distortion of lower symmetry was looked for, except any that an order of spins or orbitals brings, so the crystal may be unstable against one.", "The values with spin–orbit coupling rest on a further run, with no atom moved. All the others leave it out.", "The hull is built from a list of measured and predicted phases of these elements, in the same method. Most of those were relaxed by a learned potential and then loosely by DFT, which in a few left the potential's cell as it was.", "In our tests the cohesive energies of 22 transition metals missed by 0.4 eV per atom on average, and a compound carries its elements' errors in proportion.", "A label such as Te1 counts that element's sites, in the structure's order.", "The formation energy is relative to fcc Ag, fcc Ca, hcp Sc (ferromagnetic in r²SCAN+rVV10, unlike the real metal; the moments lower that metal by about 40 meV per Sc atom) and trigonal Te.", "Our list of phases has no other structure of this formula, so none was compared.", "r²SCAN+rVV10 puts Cu's and Ag's filled d levels too high, so such a compound's gap is typically 0.6 to 1.1 eV too narrow, and can close.", "With spin–orbit coupling a gap in r²SCAN+rVV10 is usually too narrow, so it needn't be nearer the real one than the gap without."], "caution": "Some of these results are doubtful; see the notes after them.", "structure": {"cell": {"a": 8.201, "b": 4.201, "c": 9.943, "beta": 104.17}, "sites": [["Ag", "2e", 0.0835, 0.25, 0.0858], ["Ca", "2e", 0.2147, 0.25, 0.7736], ["Sc", "2e", 0.6809, 0.25, 0.6704], ["Te", "2e", 0.081, 0.25, 0.3622], ["Te", "2e", 0.576, 0.25, 0.3599], ["Te", "2e", 0.7107, 0.25, 0.9712]], "relaxed_in": "r²SCAN+rVV10", "before_relaxation": {"source": "a calculated one from the Alexandria database", "space_group": "P2_1/m", "cell": {"a": 8.242, "b": 4.227, "c": 10.034, "beta": 104.07}, "sites": [["Ag", "2e", 0.0852, 0.25, 0.0889], ["Ca", "2e", 0.2134, 0.25, 0.7735], ["Sc", "2e", 0.6809, 0.25, 0.6718], ["Te", "2e", 0.0817, 0.25, 0.3645], ["Te", "2e", 0.5764, 0.25, 0.3614], ["Te", "2e", 0.7099, 0.25, 0.9714]]}}, "values": {"formation_energy_eV_per_atom": -1.248, "energy_above_hull_meV_per_atom": 15, "cohesive_energy_eV_per_atom": 4.1, "band_gap_eV": 0.51, "gap_is_direct": false, "least_direct_gap_eV": 0.64, "density_g_per_cm3": 5.76, "volume_Å3_per_atom": 27.68, "magnetic_order": "none", "formation_energy_with_spin_orbit_eV_per_atom": -1.24, "band_gap_with_spin_orbit_eV": 0.37, "least_direct_gap_with_spin_orbit_eV": 0.51, "dimensions_of_bonding": 3, "is_polar": false, "nearest_neighbours_Å": {"Ag–Te": 2.75, "Sc–Te": 2.94, "Ca–Te": 3.2}, "neighbours": {"Ag": "4 Te (1 at 2.75, 2 at 2.84 and 1 at 2.99 Å), 2 Ag at 2.84 Å, 2 Sc at 3.43 Å and 1 Ca at 3.53 Å", "Ca": "8 Te (6 at 3.20 to 3.24 and 2 at 3.97 to 4.06 Å) and 3 Ag (1 at 3.53 and 2 at 3.75 Å)", "Sc": "6 Te (5 at 2.94 and 1 at 2.99 Å) and 2 Ag at 3.43 Å [ScTe₆ octahedron, angles 83 to 103°]", "Te1": "1 Ag at 2.75 Å, 2 Sc at 2.94 Å and 3 Ca (2 at 3.24 and 1 at 3.97 Å)", "Te2": "3 Sc (2 at 2.94 and 1 at 2.99 Å) and 2 Ca at 3.20 Å", "Te3": "3 Ag (2 at 2.84 and 1 at 2.99 Å), 1 Sc at 2.94 Å and 2 Ca at 3.24 Å"}, "lowest_mixture_of_other_formulas": [{"formula": "Sc2Te3", "space_group": "Fddd", "share_of_atoms": 0.417, "formation_energy_eV_per_atom": -1.442, "structure_is_from": "the Materials Project"}, {"formula": "CaTe", "space_group": "Fm-3m", "share_of_atoms": 0.333, "formation_energy_eV_per_atom": -1.927, "structure_is_from": "the Materials Project"}, {"formula": "Ag2Te", "space_group": "P2_1/c", "share_of_atoms": 0.25, "formation_energy_eV_per_atom": -0.081, "structure_is_from": "the Materials Project"}], "energy_above_that_mixture_meV_per_atom": 15}, "notes_on_the_results": {"notes": ["With a gap as narrow as this crystal's, r²SCAN+rVV10 can put the wrong valley lowest, as it does in Ge.", "Through its 4 Te, Ag shares edges with 2 Ag, 3 Ca and 2 Sc, and corners with 2 Ag (Ag–Te–Ag 96°), 6 Ca and 1 Sc. Through its 8 Te, Ca shares faces with 2 Ca and 1 Sc, edges with 3 Ag, 4 Ca and 3 Sc, and corners with 6 Ag and 6 Sc. Through its 6 Te, Sc shares a face with 1 Ca, edges with 2 Ag, 3 Ca and 4 Sc, and corners with 1 Ag and 6 Ca.", "No moments survive from a start with parallel spins.", "The band gap is indirect, from Γ to the zone-boundary point k = (0, 0, 0.5). The least direct gap lies at a point near k = (0.01, 0, 0.19). Here k is in the reciprocal axes of the conventional cell."]}, "run_times": {"relaxation_and_ground_state": ["The learned potential PET-MAD, first guess at the structure, which DFT may not use (12 atoms): 15 s on 4 vCPUs (AMD EPYC).", "r²SCAN+rVV10 single point, 2 runs (12 atoms): 14 s (36 k-points) and 17 s (30 k-points, spin-polarised) on 4 vCPUs (AMD EPYC).", "r²SCAN+rVV10 single point, 2 runs (12 atoms): 11 s (120 k-points) and 12 s (144 k-points) on 16 vCPUs (AMD EPYC).", "r²SCAN+rVV10 relaxation (12 atoms, 60 k-points, 6 steps): 15 s on 16 vCPUs (AMD EPYC).", "r²SCAN+rVV10 single point with band energies, 4 runs (12 atoms, 72 k-points): from 8 s (bands at 10 k-points) to 22 s (bands at 120 k-points) on 16 vCPUs (AMD EPYC), summing to 53 s.", "r²SCAN+rVV10+SOC single point with band energies, 2 runs (12 atoms, 36 k-points): 16 s (with a search for the band edges over many further k-points) and 19 s (bands at 13 k-points) on 16 vCPUs (AMD EPYC).", "Together these used 37 vCPU-minutes."]}}